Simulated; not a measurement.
{"material": "amorphous Hf₂Si₂O₅N₂", "defect": "Zr in place of Hf", "method": "These results are calculated by density functional theory, in the hybrid HSE06 unless a key names another functional. The film is modelled by 6 periodic cells, with no surface, which were chosen from 12 for a low energy, a wide gap and few dangling bonds. First the learned potential PET-MAD-S 1.6 quenched them from the melt at about 70 K/ps, with springs to keep hot anions from pairing. r²SCAN then aged each by keeping whichever of over 100 local disturbances lowered it, and r²SCAN+rVV10 relaxed it to zero stress. Plain r²SCAN then relaxed its atoms once more. Each site is a random Hf atom of a cell. The film only relaxes about the defect, and isn't melted or annealed with it, so an impurity that was there during growth may be bonded otherwise. Our plane-wave PAW DFT code relaxed each charge at fixed volume and spin, first in r²SCAN (500 eV) from distorted starts and from the neighbouring charges' structures, and then in HSE06 (450 eV) from the best of those, at Γ. Spin–orbit coupling and zero-point motion are left out. Charged cells have Kumagai and Oba's correction, and vertical levels that of Gake et al., both in our own code, with the film's dielectric constants from perturbation theory in r²SCAN, at Γ in one to three of its cells.", "known_error": "In our tests, mostly on vacancies, H and main-group guests in oxides and nitrides, a site's thermodynamic level in HSE06 moved by 0.05 eV in VASP at the same structures (root mean square), by 0.2 in a cell four times as large, and by 0.2 with 60% more starts, which moved a mean of six sites by 0.1. Most hardly moved, and a few by 1 eV or more. Those starts moved HSE06's vertical levels by 0.4 eV, and formation energies in both HSE06 and r²SCAN by 0.2, apart from two sites in Si₃N₄. Where we compared them, HSE06's gaps of such cells lay from about 1.5 eV under measured ones (SiO₂ and AlN) to about 1 over (Nb₂O₅), so whether a level near an edge is in a real film's gap isn't settled.", "check_against_measurements": "We found no measured level of an identified defect in an amorphous nitride. In HSE06, eleven vertical levels in amorphous oxides were 0.9 eV from measured absorption, photoemission and detrapping energies (root mean square), which misses our bar of 0.6, though an absorption also has the attraction that these leave out. The error in a change was 1.2 eV, against 2.1 for predicting none. HSE06's thermodynamic levels in two silicate glasses failed against redox potentials in melts: under 80% of pairs were in order, and changes were worse than predicting none. A melt compensates each charge and these cells don't, and the errors follow the defect's charge, by about 1 eV for each unit.", "definitions": "A level is the Fermi level at which two relaxed charges are equal in energy, whatever barrier lies between them. A vertical level keeps the atoms of its first charge, and has no attraction between electron and hole. Each method's edges are its own highest filled and lowest empty levels of the same cell with nothing added. They can be tail states, and they and the film's own traps can lie on the miscoordinated atoms that a fast quench leaves. U is the level at which a charge gains an electron less that at which it loses one. It is given only at sites where every carrier is on or beside the defect, and the spin on the Zr changes in both steps with no bond between anions made or broken, so its mean needn't be the difference of the mean levels. A carrier counts as spread if under about half of it lies in a sphere of 15 atoms' volume. So small a cell can't hold a shallow, hydrogen-like state. A state with no unpaired electron is spin-restricted. Each method has its own state of each charge, which is the lowest that it found, except that one with a spread carrier has to be 0.7 eV lower to count, and one with a carrier trapped elsewhere 0.5 eV. Charges that weren't tried can be lower, as the film itself can trap further carriers. A bond is any contact within 0.45 Å of the covalent radii's sum that no third atom bridges at over 80°. Formation energies have the Fermi level at the method's own valence edge, and exchange atoms with ω-Zr and hcp Hf. They leave out what the glass itself gained, where undoing the defect shows a gain. If the Zr held all the change, its formal valence would be the charge plus 4. An atom's spin or share is that in its Voronoi cell.", "charges_tried": ["+1", "0", "−1"], "site": "4 of 6", "place_angstrom": [8.03, 11.08, 7.68], "bonds_of_the_Hf_that_was_there_in_r2scan": "O at 1.95, O at 2.01, N at 2.10, O at 2.14, O at 2.14, O at 2.42 Å", "the_host_cells_atoms_by_number_of_bonds_in_r2scan": {"Hf": {"5": 7, "6": 10, "7": 2, "9": 1}, "N": {"3": 12, "4": 8}, "O": {"2": 21, "3": 29}, "Si": {"4": 19, "5": 1}}, "structure_before_relaxing_made_from_the_r2scan_host": {"lattice_angstrom": [[10.876, -0.064, -0.208], [-0.064, 11.077, -0.252], [-0.207, -0.256, 11.695]], "positions_angstrom": {"Hf1": [4.78, 10.76, 4.33], "Hf2": [4.6, 4.97, 7.13], "Hf3": [8.33, 6.34, 6.22], "Hf4": [5.16, 3.08, 9.85], "Hf5": [0.09, 10.51, 6.63], "Hf6": [8.18, 7.62, 2.85], "Hf7": [7.34, 10.61, 2.22], "Hf8": [6.65, -0.38, 10.93], "Hf9": [1.3, 1.28, 0.93], "Hf10": [2.22, 3.99, 10.44], "Hf11": [4.92, 8.63, 1.07], "Hf12": [3.78, 6.69, 9.64], "Hf13": [10.32, 2.46, 8.62], "Hf14": [0.69, 7.73, 10.58], "Hf15": [10.52, 0.1, 3.29], "Hf16": [7.01, 2.77, 0.82], "Hf17": [1.5, 6.82, 6.31], "Hf18": [4.77, 5.28, 1.6], "Hf19": [4.99, 7.99, 6.64], "N20": [1.23, 8.74, 6.93], "N21": [5.94, 4.15, 11.49], "N22": [5.22, 6.91, -0.14], "N23": [10.38, 5.94, 6.03], "N24": [1.42, 2.44, 9.31], "N25": [2.34, 0.2, 10.92], "N26": [2.92, 3.88, 3.04], "N27": [2.6, 6.42, 4.58], "N28": [2.5, 8.68, 9.62], "N29": [9.64, 3.83, 10.02], "N30": [3.97, 4.68, 9.17], "N31": [8.99, 10.16, 6.06], "N32": [3.35, 6.75, 7.4], "N33": [7.63, 6.15, 10.36], "N34": [4.21, 8.77, 4.86], "N35": [0.73, 7.76, 0.91], "N36": [2.93, 9.2, 0.6], "N37": [7.1, 5.98, 1.68], "N38": [9.95, 5.52, 0.33], "N39": [0.99, 3.45, 0.55], "O40": [4.41, 1.54, 3.95], "O41": [8.0, 5.79, 4.16], "O42": [3.06, 1.56, 1.74], "O43": [8.05, 7.36, 7.91], "O44": [10.43, 0.84, 11.08], "O45": [8.97, 2.98, 0.71], "O46": [1.92, 6.05, 10.22], "O47": [5.91, 6.26, 6.28], "O48": [10.16, 6.56, 9.58], "O49": [6.83, 10.48, 4.31], "O50": [2.95, 5.06, 0.72], "O51": [0.26, 1.72, 2.59], "O52": [1.83, -0.13, 8.32], "O53": [3.73, 4.13, 5.65], "O54": [3.91, 1.2, 8.81], "O55": [4.19, 7.27, 2.45], "O56": [6.6, 0.81, 1.16], "O57": [8.64, 1.17, 3.49], "O58": [5.48, 5.11, 3.51], "O59": [5.2, 10.19, 2.43], "O60": [0.64, 0.15, 5.17], "O61": [4.99, 0.52, 6.43], "O62": [2.11, 8.69, 3.16], "O63": [3.95, 9.69, 7.68], "O64": [9.67, 3.47, 4.57], "O65": [7.55, 3.47, 2.97], "O66": [4.72, 9.78, 11.01], "O67": [9.97, 7.06, 2.67], "O68": [0.77, 10.41, 1.72], "O69": [10.16, 0.51, 8.09], "O70": [6.14, -0.03, 8.81], "O71": [5.58, 7.3, 8.75], "O72": [7.81, 8.03, 4.84], "O73": [7.32, 2.53, 5.41], "O74": [7.0, 8.71, 1.55], "O75": [5.14, 3.16, 1.84], "O76": [10.6, 3.35, 6.96], "O77": [6.58, 9.43, 6.66], "O78": [10.43, 9.32, 10.37], "O79": [1.26, 4.31, 5.27], "O80": [3.6, 2.69, 10.92], "O81": [8.03, 4.54, 6.93], "O82": [9.02, 9.62, 2.91], "O83": [6.49, 1.7, 10.66], "O84": [7.12, 8.82, 10.09], "O85": [5.87, 3.34, 7.69], "O86": [8.47, -0.17, 9.84], "O87": [0.91, 5.44, 2.44], "O88": [8.6, 10.68, 0.28], "O89": [8.11, 2.01, 7.83], "Si90": [10.18, 3.81, 0.02], "Si91": [-0.07, 6.49, 1.67], "Si92": [9.51, 10.56, 10.77], "Si93": [2.67, 4.69, 4.55], "Si94": [1.86, 4.35, 1.74], "Si95": [8.36, 2.63, 4.15], "Si96": [4.78, 0.11, 7.95], "Si97": [7.03, 5.05, 3.13], "Si98": [7.62, 9.53, 5.4], "Si99": [3.04, 9.82, 10.88], "Si100": [2.33, 9.36, 8.07], "Si101": [9.25, 5.5, 10.38], "Si102": [1.62, 9.0, 1.64], "Si103": [3.32, 7.76, 3.81], "Si104": [7.16, 7.45, 9.27], "Si105": [10.62, 4.28, 5.64], "Si106": [7.31, 3.11, 6.94], "Si107": [6.72, 6.01, -0.08], "Si108": [2.34, 1.04, 9.47], "Si109": [3.94, 2.45, 2.72], "Zr110": [8.03, 11.08, 7.68]}}, "gap_in_hse06_ev": 4.31, "gap_in_r2scan_ev": 3.32, "levels": [{"charges": "+1/0", "above_valence_edge_in_hse06_ev": 0.89, "below_conduction_edge_in_hse06_ev": 3.42, "above_valence_edge_in_r2scan_ev": 0.29, "notes_on_hse06": ["Here a carrier lies mainly on the film's atoms beyond the defect's first neighbours at charge +1, in a trap that the film has anyway or that the defect made."]}, {"charges": "0/−1", "above_valence_edge_in_hse06_ev": 4.04, "below_conduction_edge_in_hse06_ev": 0.27, "above_valence_edge_in_r2scan_ev": 3.33}], "vertical_levels": [{"from_charge": "−1", "to_charge": "0", "above_valence_edge_in_hse06_ev": 3.02, "below_conduction_edge_in_hse06_ev": 1.29}], "states_in_hse06": [{"charge": "+1", "unpaired_electrons": 1, "carriers": "some trapped elsewhere in the film", "lowest_of_the_charges_tried_at_fermi_levels": "below 0.89 eV", "formation_energy_in_r2scan_ev": -0.16, "correction_included_in_hse06_ev": 0.04, "bonds_of_the_added_Zr": "O at 1.97, O at 2.03, N at 2.09, O at 2.13, O at 2.14, O at 2.46 Å", "atoms_with_most_spin": [{"atom": "N25", "spin": 0.83, "from_the_added_atom_angstrom": 5.9, "bonds": "Si at 1.73, Si at 1.77, Hf at 2.47 Å"}], "unpaired_electrons_tried_in_either_method": [1], "starts": {"HSE06": 3, "r²SCAN": 8}, "largest_force_ev_per_angstrom": 0.015, "relaxed_positions_of_atoms_that_moved_over_0.15_angstrom": {"Hf9": [1.2, 1.34, 1.08], "O50": [3.02, 4.94, 0.62], "O52": [1.86, -0.05, 8.48], "O54": [3.97, 1.26, 8.67], "O79": [1.2, 4.22, 5.09], "O80": [3.45, 2.44, 10.65], "O87": [1.04, 5.55, 2.34], "Si108": [2.51, 1.28, 9.53]}}, {"charge": "0", "unpaired_electrons": 0, "lowest_of_the_charges_tried_at_fermi_levels": "above 0.89 eV and below 4.04 eV", "formation_energy_in_r2scan_ev": 0.13, "bonds_of_the_added_Zr": "O at 1.95, O at 2.03, N at 2.09, O at 2.14, O at 2.15, O at 2.43 Å", "unpaired_electrons_tried_in_either_method": [0], "starts": {"HSE06": 1, "r²SCAN": 8}, "largest_force_ev_per_angstrom": 0.032}, {"charge": "−1", "unpaired_electrons": 1, "carriers": "on or beside the defect", "lowest_of_the_charges_tried_at_fermi_levels": "above 4.04 eV", "formation_energy_in_r2scan_ev": 3.46, "correction_included_in_hse06_ev": 0.25, "bonds_of_the_added_Zr": "O at 2.06, N at 2.12, O at 2.19, O at 2.20, O at 2.21, O at 2.41 Å", "atoms_with_most_spin": [{"atom": "Zr110", "spin": 0.67}], "other_minima": [{"uncorrected_energy_over_this_in_hse06_ev": -0.18, "unpaired_electrons": 1, "carriers": "some trapped elsewhere in the film"}], "unpaired_electrons_tried_in_either_method": [1], "starts": {"HSE06": 2, "r²SCAN": 8}, "largest_force_ev_per_angstrom": 0.025, "relaxed_positions_of_atoms_that_moved_over_0.15_angstrom": {"O84": [7.2, 8.89, 9.97], "O86": [8.44, 0.08, 9.95]}}]}